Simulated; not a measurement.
{"formula": "AuPSe", "space_group": "Pca2_1", "property": "relaxed structure and formation energy", "method": {"name": "r²SCAN+rVV10", "program": "dft", "known_error": "On layered crystals in our tests, it missed measured formation enthalpies by 0.08 eV per atom and volumes by 1.9% on average. Its competing phases and elements may have used any of our builds. Put on one zero, their energies agreed within 0.13 meV per atom in nine of ten, but about one magnetic run in fifty ended in another state."}, "notes": ["A learned potential took the relaxation's first steps, and DFT finished it. No distortion of lower symmetry was looked for, except any that an order of spins or orbitals brings, so the crystal may be unstable against one.", "The values with spin–orbit coupling rest on a further run, with no atom moved. All the others leave it out.", "The hull is built from a list of measured and predicted phases of these elements, in the same method. Most of those were relaxed by a learned potential and then loosely by DFT, which in a few left the potential's cell as it was.", "In our tests the cohesive energies of 22 transition metals missed by 0.4 eV per atom on average, and a compound carries its elements' errors in proportion.", "The formation energy is relative to fcc Au, black P (measured enthalpies usually start from red P or else from white P, which lies higher) and trigonal Se.", "Our list of phases has no other structure of this formula, so none was compared."], "caution": "Some of these results are doubtful; see the notes after them.", "values": {"formation_energy_eV_per_atom": -0.045, "energy_above_hull_meV_per_atom": 61, "cohesive_energy_eV_per_atom": 3.4, "band_gap_eV": 0.38, "gap_is_direct": false, "least_direct_gap_eV": 0.78, "density_g_per_cm3": 7.7, "volume_Å3_per_atom": 22.07, "magnetic_order": "none", "formation_energy_with_spin_orbit_eV_per_atom": -0.055, "band_gap_with_spin_orbit_eV": 0.38, "least_direct_gap_with_spin_orbit_eV": 0.79, "dimensions_of_bonding": 2, "is_polar": true, "nearest_neighbours_Å": {"P–Se": 2.29, "Au–P": 2.37}, "neighbours": {"Au": "2 P at 2.37 and 2.39 Å and 3 Se (1 at 2.55, 1 at 2.56 and 1 at 3.38 Å) [AuP₂Se₂ square, angles 86 to 98°; 1 more P at 3.33 Å]", "P": "1 Se at 2.29 Å and 2 Au at 2.37 and 2.39 Å", "Se": "1 P at 2.29 Å and 3 Au (1 at 2.55, 1 at 2.56 and 1 at 3.38 Å)"}, "shortest_distances_of_other_pairs_Å": {"Au–Au": 3.93}, "lowest_mixture_of_other_formulas": [{"formula": "Au2P3", "space_group": "C2/m", "share_of_atoms": 0.455, "formation_energy_eV_per_atom": -0.143, "structure_is_from": "the Materials Project"}, {"formula": "AuPSe4", "space_group": "P-1", "share_of_atoms": 0.364, "formation_energy_eV_per_atom": -0.07, "structure_is_by_analogy": true}, {"formula": "AuSe", "space_group": "C2/m", "share_of_atoms": 0.182, "formation_energy_eV_per_atom": -0.088, "structure_is_from": "the Materials Project"}], "energy_above_that_mixture_meV_per_atom": 61}, "structure": {"cell": {"a": 7.961, "b": 5.852, "c": 5.685}, "sites": [["Au", "4a", 0.0022, 0.2317, 0], ["P", "4a", 0.0927, 0.1363, 0.3881], ["Se", "4a", 0.0931, 0.6418, 0.0922]], "relaxed_in": "r²SCAN+rVV10", "before_relaxation": {"source": "a calculated one from the Alexandria database", "space_group": "Pca2_1", "cell": {"a": 8.564, "b": 5.905, "c": 5.724}, "sites": [["Au", "4a", 0.0006, 0.2323, 0], ["P", "4a", 0.0873, 0.1371, 0.3888], ["Se", "4a", 0.0898, 0.6431, 0.09]]}}, "notes_on_the_results": {"notes": ["With a gap as narrow as this crystal's, r²SCAN+rVV10 can put the wrong valley lowest, as it does in Ge.", "Through its 3 Se, Au shares corners with 6 Au (Au–Se–Au 111 to 116°). That count leaves out P.", "The strongest bonds, judged by their lengths, form layers, and the shortest contact between those is Au–P at 3.33 Å.", "No moments survive from a start with parallel spins.", "The band gap is indirect, from a point near k = (0, 0, 0.3) to a point near k = (0, 0.5, 0.33). The least direct gap lies at a point near k = (0, 0.5, 0.36). Here k is in the reciprocal axes of the conventional cell.", "In r²SCAN+rVV10, a gap as narrow as this crystal's is often half the real one, or less."]}, "run_times": {"relaxation_and_ground_state": ["The learned potential PET-MAD, first guess at the structure, which DFT may not use (12 atoms): 15 s on 4 vCPUs (AMD EPYC).", "r²SCAN+rVV10 single point, 3 runs (12 atoms): from 13 s (54 k-points) to 30 s (192 k-points) on 4 vCPUs (AMD EPYC), summing to 59 s.", "r²SCAN+rVV10 relaxation, 2 runs (12 atoms): 13 s (150 k-points, 2 steps) and 19 s (72 k-points, 8 steps) on 16 vCPUs (AMD EPYC).", "r²SCAN+rVV10 single point with band energies, 2 runs (12 atoms, 96 k-points): 11 s (bands at 34 k-points) and 19 s (bands at 116 k-points) on 16 vCPUs (AMD EPYC).", "r²SCAN+rVV10 single point with band energies (12 atoms, 96 k-points, bands at 7 k-points): 22 s on 4 vCPUs (AMD EPYC).", "r²SCAN+rVV10+SOC single point with band energies (12 atoms, 54 k-points, bands at 16 k-points): 19 s on 16 vCPUs (AMD EPYC).", "Together these used 28 vCPU-minutes."]}}